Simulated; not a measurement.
{"material": "Na(110) on ZrSi(210) (FeB structure)", "family": "metal films on silicides and a germanide", "design": {"metal": "Na(110)", "substrate": "ZrSi(210)"}, "interface": "Na(110) on ZrSi(210) (FeB structure)", "metal_structure": "bcc", "model": "A clean film on a clean face, at 0 K. It is strained to a common cell with at least six of its atoms to a layer, and never to a smaller one or a multiple of that, even where the two lattices match, so it usually meets the face at many different sites. The work of adhesion is the work to part them, or twice the metal's surface energy if that is less. The contact angle follows from it by the Young–Dupré equation.", "method": "r²SCAN+rVV10 with PAW at 450 eV, in the DFT code. The learned potential PET-MAD searched for the face's reconstruction and the film's placing, and DFT relaxed the lowest that it found, with the ceramic's lower half held and the film's outer layers rigid. There is no dipole correction. Each material's crystal and surface energy, and an insulator's band edges, were calculated once beforehand, and aren't among this design's timed runs.", "check_against_measurements": {"summary": "No measurement of wetting was found for these crystals, so the values are unchecked. On insulating oxides and halides, the same method's changes were 0.73 J/m² off, against 0.84 for predicting none.", "properties": {}}, "work_of_adhesion_J_per_m2": 0.53, "work_to_part_J_per_m2": 0.99, "work_to_part_before_sides_relax_J_per_m2": 1.04, "work_to_part_by_PET_MAD_J_per_m2": 0.89, "given_back_as_sides_relax_J_per_m2": {"film": 0.04, "ceramic": 0.01}, "contact_angle_degrees": 0, "metal_surface_energy_J_per_m2": 0.26, "ceramic_surface_energy_mean_of_both_faces_J_per_m2": 1.79, "first_layer_above_highest_ceramic_atom_angstrom": 2.41, "first_layer_to_nearest_ceramic_atom": {"Na–Si": {"least_angstrom": 2.85, "mean_angstrom": 3.1, "film_atoms": 9, "film_atoms_near_the_least": 7, "near_means_within_angstrom": 0.35}, "Na–Zr": {"least_angstrom": 3.28, "mean_angstrom": 3.47, "film_atoms": 9, "film_atoms_near_the_least": 7, "near_means_within_angstrom": 0.35}}, "in_the_top_angstrom_of_a_cell_of_the_bare_face": "4 Si and 4 Zr", "area_angstrom2": 109.4, "film_principal_strains": [-0.0004, -0.0296], "angle_as_laid_between_film_shortest_in_plane_bond_and_face_shortest_repeat_degrees": 0.0, "k_mesh": [3, 3, 1], "crystals": ["ZrSi is indexed in Pnma, with a = 6.993 Å, b = 3.785 Å, c = 5.306 Å, as DFT relaxed it. It started from the Materials Project's entry mp-893, which PET-MAD relaxed first."], "structure_relaxed_by_PET_MAD": {"cell_angstrom": [[-10.306, 0.0, 0.0], [0.0, -10.612, 0.0], [0.0, 0.0, 31.288]], "elements": ["Si", "Si", "Si", "Si", "Zr", "Zr", "Zr", "Zr", "Zr", "Zr", "Zr", "Zr", "Si", "Si", "Si", "Si", "Si", "Si", "Si", "Si", "Zr", "Zr", "Zr", "Zr", "Zr", "Zr", "Zr", "Zr", "Si", "Si", "Si", "Si", "Si", "Si", "Si", "Si", "Zr", "Zr", "Zr", "Zr", "Zr", "Zr", "Zr", "Zr", "Si", "Si", "Si", "Si", "Si", "Si", "Si", "Si", "Zr", "Zr", "Zr", "Zr", "Zr", "Zr", "Zr", "Zr", "Si", "Si", "Si", "Si", "Na", "Na", "Na", "Na", "Na", "Na", "Na", "Na", "Na", "Na", "Na", "Na", "Na", "Na", "Na", "Na", "Na", "Na", "Na", "Na", "Na", "Na", "Na", "Na", "Na", "Na", "Na", "Na", "Na", "Na", "Na", "Na", "Na", "Na", "Na", "Na"], "positions_angstrom": [[-3.272, -3.408, 5.5], [-3.272, -8.714, 5.5], [-8.425, -4.552, 5.5], [-8.425, -9.858, 5.5], [-0.593, -3.302, 5.85], [-0.593, -8.608, 5.85], [-5.746, -4.658, 5.85], [-5.746, -9.964, 5.85], [-2.663, -0.666, 6.326], [-2.663, -5.972, 6.326], [-7.816, -1.987, 6.326], [-7.816, -7.293, 6.326], [-5.083, -1.957, 6.205], [-5.083, -7.263, 6.205], [-10.236, -0.697, 6.206], [-10.236, -6.003, 6.206], [-6.059, -3.343, 8.141], [-6.059, -8.65, 8.141], [-0.906, -4.616, 8.142], [-0.906, -9.922, 8.142], [-3.336, -3.307, 8.307], [-3.336, -8.613, 8.307], [-8.488, -4.652, 8.307], [-8.488, -9.958, 8.307], [-5.422, -0.662, 8.825], [-5.422, -5.969, 8.825], [-0.268, -1.991, 8.825], [-0.268, -7.297, 8.825], [-7.848, -1.926, 8.988], [-7.848, -7.232, 8.988], [-2.694, -0.727, 8.988], [-2.694, -6.033, 8.988], [-8.781, -3.391, 10.706], [-8.782, -8.697, 10.698], [-3.628, -4.568, 10.693], [-3.634, -9.879, 10.688], [-6.058, -3.301, 10.892], [-6.06, -8.615, 10.897], [-0.904, -4.659, 10.903], [-0.905, -9.965, 10.889], [-8.117, -0.661, 11.439], [-8.118, -5.968, 11.436], [-2.96, -1.997, 11.416], [-2.961, -7.303, 11.4], [-0.237, -1.978, 11.557], [-0.24, -7.276, 11.564], [-5.394, -0.684, 11.565], [-5.392, -5.99, 11.543], [-6.35, -4.604, 13.444], [-6.34, -9.904, 13.542], [-1.188, -3.364, 13.527], [-1.185, -8.667, 13.486], [-8.764, -3.328, 13.409], [-8.765, -8.634, 13.383], [-3.618, -4.644, 13.376], [-3.621, -9.934, 13.362], [-0.556, -0.649, 13.826], [-0.546, -5.968, 13.88], [-5.688, -2.003, 13.871], [-5.672, -7.297, 13.838], [-3.011, -1.894, 14.211], [-3.004, -7.218, 14.183], [-8.194, -0.744, 14.275], [-8.162, -6.084, 14.277], [-13.16, -3.706, 16.589], [-10.038, -2.358, 16.529], [-17.103, -1.172, 16.968], [-13.64, -7.119, 17.007], [-9.677, -5.728, 17.02], [-16.667, -4.687, 16.408], [-13.655, -0.094, 16.615], [-10.448, -9.072, 16.433], [-17.278, -8.457, 16.599], [-15.173, -2.408, 19.722], [-11.81, -1.212, 19.681], [-8.493, 0.03, 19.796], [-15.324, -5.896, 19.801], [-11.804, -4.762, 19.82], [-8.324, -3.53, 19.779], [-15.284, -9.464, 19.756], [-11.793, -8.294, 19.846], [-8.339, -7.133, 19.904], [-13.532, -3.562, 22.812], [-10.097, -2.382, 22.812], [-16.968, -1.203, 22.812], [-13.532, -7.099, 22.812], [-10.097, -5.92, 22.812], [-16.968, -4.741, 22.812], [-13.532, -0.024, 22.812], [-10.097, -9.457, 22.812], [-16.968, -8.278, 22.812], [-15.25, -2.382, 25.788], [-11.814, -1.203, 25.788], [-8.379, -0.024, 25.788], [-15.25, -5.92, 25.788], [-11.814, -4.741, 25.788], [-8.379, -3.562, 25.788], [-15.25, -9.457, 25.788], [-11.814, -8.278, 25.788], [-8.379, -7.099, 25.788]]}, "structure_relaxed_by_DFT": {"cell_angstrom": [[-10.306, 0.0, 0.0], [0.0, -10.612, 0.0], [0.0, 0.0, 31.288]], "elements": ["Si", "Si", "Si", "Si", "Zr", "Zr", "Zr", "Zr", "Zr", "Zr", "Zr", "Zr", "Si", "Si", "Si", "Si", "Si", "Si", "Si", "Si", "Zr", "Zr", "Zr", "Zr", "Zr", "Zr", "Zr", "Zr", "Si", "Si", "Si", "Si", "Si", "Si", "Si", "Si", "Zr", "Zr", "Zr", "Zr", "Zr", "Zr", "Zr", "Zr", "Si", "Si", "Si", "Si", "Si", "Si", "Si", "Si", "Zr", "Zr", "Zr", "Zr", "Zr", "Zr", "Zr", "Zr", "Si", "Si", "Si", "Si", "Na", "Na", "Na", "Na", "Na", "Na", "Na", "Na", "Na", "Na", "Na", "Na", "Na", "Na", "Na", "Na", "Na", "Na", "Na", "Na", "Na", "Na", "Na", "Na", "Na", "Na", "Na", "Na", "Na", "Na", "Na", "Na", "Na", "Na", "Na", "Na"], "positions_angstrom": [[-3.272, -3.408, 5.5], [-3.272, -8.714, 5.5], [-8.425, -4.552, 5.5], [-8.425, -9.858, 5.5], [-0.593, -3.302, 5.85], [-0.593, -8.608, 5.85], [-5.746, -4.658, 5.85], [-5.746, -9.964, 5.85], [-2.663, -0.666, 6.326], [-2.663, -5.972, 6.326], [-7.816, -1.987, 6.326], [-7.816, -7.293, 6.326], [-5.083, -1.957, 6.205], [-5.083, -7.263, 6.205], [-10.236, -0.697, 6.206], [-10.236, -6.003, 6.206], [-6.059, -3.343, 8.141], [-6.059, -8.65, 8.141], [-0.906, -4.616, 8.142], [-0.906, -9.922, 8.142], [-3.336, -3.307, 8.307], [-3.336, -8.613, 8.307], [-8.488, -4.652, 8.307], [-8.488, -9.958, 8.307], [-5.422, -0.662, 8.825], [-5.422, -5.969, 8.825], [-0.268, -1.991, 8.825], [-0.268, -7.297, 8.825], [-7.848, -1.926, 8.988], [-7.848, -7.232, 8.988], [-2.694, -0.727, 8.988], [-2.694, -6.033, 8.988], [-8.829, -3.386, 10.698], [-8.831, -8.692, 10.691], [-3.675, -4.576, 10.683], [-3.681, -9.886, 10.686], [-6.103, -3.313, 10.894], [-6.106, -8.627, 10.903], [-0.949, -4.646, 10.906], [-0.951, -9.95, 10.895], [-8.184, -0.656, 11.415], [-8.186, -5.965, 11.41], [-3.033, -2.001, 11.39], [-3.032, -7.306, 11.38], [-0.308, -1.967, 11.554], [-0.308, -7.264, 11.563], [-5.466, -0.693, 11.566], [-5.463, -6.001, 11.543], [-6.446, -4.615, 13.411], [-6.442, -9.917, 13.503], [-1.285, -3.35, 13.497], [-1.284, -8.655, 13.451], [-8.868, -3.338, 13.388], [-8.869, -8.642, 13.367], [-3.722, -4.627, 13.348], [-3.722, -9.924, 13.356], [-0.635, -0.647, 13.82], [-0.615, -5.961, 13.875], [-5.767, -2.007, 13.862], [-5.745, -7.295, 13.836], [-3.1, -1.878, 14.184], [-3.079, -7.192, 14.16], [-8.271, -0.762, 14.259], [-8.232, -6.103, 14.256], [-13.108, -3.737, 16.522], [-9.982, -2.328, 16.538], [-17.164, -1.197, 16.972], [-13.722, -7.125, 16.987], [-9.631, -5.763, 17.003], [-16.626, -4.711, 16.373], [-13.748, -0.161, 16.626], [-10.588, -9.077, 16.413], [-17.389, -8.492, 16.577], [-15.174, -2.406, 19.698], [-11.789, -1.212, 19.652], [-8.489, 0.035, 19.819], [-15.334, -5.878, 19.814], [-11.805, -4.767, 19.78], [-8.329, -3.537, 19.775], [-15.304, -9.449, 19.739], [-11.786, -8.298, 19.831], [-8.332, -7.134, 19.918], [-13.532, -3.562, 22.766], [-10.097, -2.383, 22.766], [-16.968, -1.204, 22.766], [-13.532, -7.099, 22.766], [-10.097, -5.92, 22.766], [-16.968, -4.741, 22.766], [-13.532, -0.024, 22.766], [-10.097, -9.458, 22.766], [-16.968, -8.278, 22.766], [-15.25, -2.383, 25.742], [-11.814, -1.204, 25.742], [-8.379, -0.024, 25.742], [-15.25, -5.92, 25.742], [-11.814, -4.741, 25.742], [-8.379, -3.562, 25.742], [-15.25, -9.458, 25.742], [-11.814, -8.278, 25.742], [-8.379, -7.099, 25.742]]}, "work_of_adhesion_is_capped": "The calculated work to part is larger than the metal's own work of cohesion, so the work of adhesion is the latter. The work to part is the interface's, and a margin of under about 0.1 J/m² doesn't settle which would break first.", "run_times": ["search of a film's placings with PET-MAD (100 atoms): 41 s on 16 vCPUs (Intel Xeon).", "r²SCAN+rVV10 relaxation of a slab, 5 runs (36 to 100 atoms): 19 to 132 s each on 16 vCPUs (AMD EPYC)."]}